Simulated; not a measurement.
{"formula": "CuPdPt2O6", "space_group": "Cmmm", "property": "Bader charges", "method": {"name": "r²SCAN+U (U = 3 eV on Cu), with Bader's analysis of the density", "program": "our DFT code", "known_error": "In our tests on over 100 crystals, our DFT code's and VASP's mean charges of an element differed by 0.01 e in the median, and by about 0.3 e at most, in perchlorates, where our DFT code's match a calculation with all the electrons."}, "notes": ["A Bader charge is not an oxidation state: in a salt it's usually smaller, and in an alloy it also counts how the atoms share the space.", "Our own script averages the atoms' charges, and gives any maximum of the density on a bond between two like atoms of a non-metal or metalloid to those atoms.", "The values leave out spin–orbit coupling.", "The remaining notes are on the crystal's structure and ground state.", "In our tests on ten oxides and oxychlorides of divalent Cu, the gap in r²SCAN with a U missed measured ones by 0.4 eV on average, and was from 1.0 too narrow to 0.4 too wide.", "r²SCAN+U can choose the wrong magnetic order, or give one to a crystal that really has none.", "Where Cu is beyond divalent, the gap and the moments can be false: r²SCAN with a U gave both to LaCuO₃, whose films are paramagnetic metals (Wang et al., arXiv:2504.07369, 2025)."], "values": {"mean_charges_e": {"Cu": 1.24, "Pd": 0.97, "Pt": 1.61, "O": -0.91}, "mean_basin_volumes_Å3": {"Cu": 9.8, "Pd": 15.1, "Pt": 13.0, "O": 10.0}}, "structure": {"cell": {"a": 7.115, "b": 9.944, "c": 3.138}, "sites": [["Cu", "2a", 0, 0, 0], ["Pd", "2b", 0.5, 0, 0], ["Pt", "4f", 0.25, 0.25, 0.5], ["O", "4j", 0, 0.1455, 0.5], ["O", "8p", 0.2075, 0.3709, 0]], "relaxed_in": "r²SCAN+U (U = 3 eV on Cu)", "starting_structure": "a calculated one from the Open Quantum Materials Database"}, "ground_state": {"method": "r²SCAN+U", "program": "our DFT code", "energy_above_hull_meV_per_atom": 0, "magnetic_order": "antiferromagnetic"}, "run_times": {"this_property": ["Our DFT code, r²SCAN+U single point with Bader charges (20 atoms, 384 k-points, spin-polarised): 43 s on 16 vCPUs (AMD EPYC)."]}}